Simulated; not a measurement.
{"formula": "LiMnPuO6", "space_group": "P-31c", "property": "relaxed structure and formation energy", "method": {"name": "r²SCAN+U (U = 1.7 eV on Mn and 1 eV on Pu)", "program": "dft", "known_error": "On 18 oxides and halides of Np and Pu in our tests, each left out of the fit of its elements' energies, it missed measured formation enthalpies by 0.04 eV per atom on average, but, partly against estimated enthalpies, it put some halides 0.05 to 0.27 too low."}, "notes": ["A learned potential took the relaxation's first steps, and DFT finished it. No distortion of lower symmetry was looked for, except any that an order of spins or orbitals brings, so the crystal may be unstable against one.", "The values with spin–orbit coupling rest on a further run, with no atom moved and the spins started along c. All the others leave it out.", "The hull is built from a list of measured and predicted phases of these elements, in the same method. Most of those were relaxed by a learned potential and then loosely by DFT, which in a few left the potential's cell as it was.", "The energies of the metals with a U, and of O₂, F₂ and Cl₂, each have a shift that is fitted to measured formation enthalpies.", "The density takes Pu's mass number as 244.", "The formation energy is relative to bcc Li, Mn's fitted energy, Pu's fitted energy and O₂'s fitted energy.", "Our list of phases has no other structure of this formula, so none was compared.", "The moments on plutonium are the spins alone, without the orbital moment, which opposes the spin and is usually as large or larger. The real moments on plutonium, and their order, may be quite different, or they may vanish.", "Plutonium has no stable isotope, so this crystal is radioactive.", "The formation energy isn't corrected for spin–orbit coupling.", "In our tests on oxides, the gap in r²SCAN with a U missed measured ones by 0.5 eV on average, and was about as often too wide as too narrow.", "With spin–orbit coupling a gap in r²SCAN+U is usually too narrow, so it needn't be nearer the real one than the gap without.", "r²SCAN+U can choose the wrong magnetic order, or give one to a crystal that really has none."], "caution": "Some of these results are doubtful; see the notes after them.", "structure": {"cell": {"a": 5.132, "c": 9.169}, "sites": [["Li", "2b", 0, 0, 0], ["Mn", "2c", "1/3", "2/3", 0.25], ["Pu", "2d", "2/3", "1/3", 0.25], ["O", "12i", 0.0149, 0.3643, 0.1376]], "relaxed_in": "r²SCAN+U (U = 1.7 eV on Mn and 1 eV on Pu)", "before_relaxation": {"source": "a calculated one from the Alexandria database", "space_group": "P-31c", "cell": {"a": 5.202, "c": 9.388}, "sites": [["Li", "2b", 0, 0, 0], ["Mn", "2c", "1/3", "2/3", 0.25], ["Pu", "2d", "2/3", "1/3", 0.25], ["O", "12i", 0.0116, 0.3632, 0.1385]]}}, "values": {"formation_energy_eV_per_atom": -2.047, "energy_above_hull_meV_per_atom": 206, "band_gap_eV": 1.55, "gap_is_direct": true, "least_direct_gap_eV": 1.55, "density_g_per_cm3": 6.38, "volume_Å3_per_atom": 11.62, "magnetic_order": "ferromagnetic", "kind_of_order_is_decided_in_this_method": true, "net_moment_μB_per_formula_unit": 4.0, "band_gap_with_spin_orbit_eV": 1.33, "dimensions_of_bonding": 3, "is_polar": false, "nearest_neighbours_Å": {"Mn–O": 1.9, "Pu–O": 2.0, "Li–O": 2.22}, "neighbours": {"Li": "6 O at 2.22 Å [LiO₆ octahedron]", "Mn": "6 O at 1.90 Å [MnO₆ octahedron, angles 84 to 93°]", "Pu": "6 O at 2.00 Å [PuO₆ octahedron, angles 79 to 96°]", "O": "1 Mn at 1.90 Å, 1 Pu at 2.00 Å and 1 Li at 2.22 Å"}, "shortest_distances_of_other_pairs_Å": {"Mn–Pu": 2.96, "Li–Mn": 3.75, "Li–Pu": 3.75}, "lowest_mixture_of_other_formulas": [{"formula": "Li4Mn5O12", "space_group": "C2/c", "share_of_atoms": 0.389, "formation_energy_eV_per_atom": -2.07, "structure_is_from": "the Materials Project"}, {"formula": "PuO2", "space_group": "Fm-3m", "share_of_atoms": 0.333, "formation_energy_eV_per_atom": -3.613, "structure_is_from": "the Materials Project"}, {"formula": "O2", "share_of_atoms": 0.167}, {"formula": "Li2MnO3", "space_group": "C2/m", "share_of_atoms": 0.111, "formation_energy_eV_per_atom": -2.198, "structure_is_from": "the Materials Project"}], "energy_above_that_mixture_meV_per_atom": 206}, "notes_on_the_results": {"notes": ["Through its 6 O, Li shares corners with 6 Mn and 6 Pu. Through its 6 O, Mn shares edges with 3 Pu, and corners with 6 Li. Through its 6 O, Pu shares edges with 3 Mn, and corners with 6 Li.", "Occupations of the d and f shells' natural orbitals, out of 1 for each spin, with U = 1.7 eV on Mn and 1 eV on Pu: Mn, majority 0.99 × 2, 0.98, 0.49 × 2 and minority 0.33 × 2, 0.15 × 2, 0.12; Pu, majority 0.99, 0.55 × 2, 0.52, 0.23 × 2, 0.22 and minority 0.38, 0.33 × 2, 0.18 × 2, 0.17, 0.02. These 5f orbitals are found without spin–orbit coupling, which would mix them, so the real states are combinations of them.", "The electrons with a U may settle in several states, and this is the lowest that a search found in this cell.", "The band gap is direct, at M. Both edges of the gap belong to the majority spin."]}, "run_times": {"relaxation_and_ground_state": ["The learned potential PET-OMat, first guess at the structure, which DFT may not use (18 atoms): 6 s on 4 vCPUs (AMD EPYC).", "r²SCAN+U single point, 12 runs (18 atoms): from 14 s (48 k-points, spin-polarised, light settings) to 39 s (48 k-points, spin-polarised) on 4 vCPUs (Intel Xeon), summing to 4.7 min.", "r²SCAN+U single point, 12 runs (spin-polarised): from 16 s (36 atoms, 24 k-points, light settings) to 75 s (36 atoms, 128 k-points) on 16 vCPUs (Intel Xeon), summing to 5.6 min.", "r²SCAN+U search for the lowest filling of the orbitals, 2 runs (18 atoms, 18 k-points, spin-polarised, light settings): 19 s to 2.5 min each on 4 vCPUs (Intel Xeon).", "r²SCAN+U relaxation (18 atoms, 48 k-points, spin-polarised, 5 steps): 41 s on 16 vCPUs (Intel Xeon).", "r²SCAN+U single point with band energies, 2 runs (18 atoms, 256 k-points, spin-polarised): 30 s (bands at 51 k-points) and 37 s (bands at 6 k-points) on 16 vCPUs (Intel Xeon).", "r²SCAN+U single point with band energies (18 atoms, 48 k-points, bands at 10 k-points, spin-polarised): 56 s on 4 vCPUs (Intel Xeon).", "r²SCAN+U+SOC single point with band energies, 2 runs (18 atoms, 48 k-points): 40 s (bands at 10 k-points) and 4.4 min (with a search for the band edges over many further k-points) on 16 vCPUs (Intel Xeon).", "Together these used 3.9 vCPU-hours."]}}